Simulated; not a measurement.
{"formula": "Ba3Gd4O9", "space_group": "R3", "property": "magnetic ground state among collinear orders", "method": {"name": "r²SCAN", "program": "dft", "known_error": "On compounds whose moments are Gd's in our tests, it told rightly whether a magnet has a net moment or is an antiferromagnet in 74 of 88, and gave a net moment to 14 of the 68 antiferromagnets."}, "notes": ["The moments are spins alone, and a site's is that within a sphere whose radius is about 0.4 of its atom's shortest bond.", "A label such as Gd1 counts that element's sites, in the structure's order.", "The gap in r²SCAN is typically 20 to 30% too narrow, by our tests."], "caution": "Some of these results are doubtful; see the notes after them.", "structure": {"cell": {"a": 6.165, "c": 25.827}, "sites": [["Ba", "3a", 0, 0, 0], ["Ba", "3a", 0, 0, 0.1676], ["Ba", "3a", 0, 0, 0.5785], ["Gd", "3a", 0, 0, 0.3024], ["Gd", "3a", 0, 0, 0.4282], ["Gd", "3a", 0, 0, 0.7397], ["Gd", "3a", 0, 0, 0.8661], ["O", "9b", 0.0151, 0.4304, 0.0289], ["O", "9b", 0.0939, 0.759, 0.9174], ["O", "9b", 0.1023, 0.3449, 0.4747]], "relaxed_in": "r²SCAN", "starting_structure": "a calculated one from the Open Quantum Materials Database"}, "values": {"magnetic_order": "ferrimagnetic", "kind_of_order_is_decided_in_this_method": false, "net_moment_μB_per_formula_unit": 0.0, "site_moments_μB": {"Gd1": 6.83, "Gd2": -6.83, "Gd3": 6.83, "Gd4": -6.83}, "list_of_orders": [{"order": "the ground state's order (spins opposed in all of the Gd1–Gd2 pairs at 3.25 Å, all of the Gd3–Gd4 pairs at 3.26 Å, all of the Gd2–Gd3 pairs at 3.60 Å, all of the Gd1–Gd4 pairs at 4.44 Å, none of the Gd1–Gd3 pairs at 4.46 Å and none of the Gd2–Gd4 pairs at 4.47 Å)", "energy_meV_per_magnetic_atom": -1.6}, {"order": "spins opposed in all of the Gd1–Gd2 pairs at 3.25 Å, none of the Gd3–Gd4 pairs at 3.26 Å, all of the Gd2–Gd3 pairs at 3.60 Å, all of the Gd1–Gd4 pairs at 4.44 Å, none of the Gd1–Gd3 pairs at 4.46 Å and all of the Gd2–Gd4 pairs at 4.47 Å", "energy_meV_per_magnetic_atom": -1.6}, {"order": "spins opposed in none of the Gd1–Gd2 pairs at 3.25 Å, all of the Gd3–Gd4 pairs at 3.26 Å, all of the Gd2–Gd3 pairs at 3.60 Å, all of the Gd1–Gd4 pairs at 4.44 Å, all of the Gd1–Gd3 pairs at 4.46 Å and none of the Gd2–Gd4 pairs at 4.47 Å", "energy_meV_per_magnetic_atom": -1.5}, {"order": "spins opposed in none of the Gd1–Gd2 pairs at 3.25 Å, none of the Gd3–Gd4 pairs at 3.26 Å, all of the Gd2–Gd3 pairs at 3.60 Å, all of the Gd1–Gd4 pairs at 4.44 Å, all of the Gd1–Gd3 pairs at 4.46 Å and all of the Gd2–Gd4 pairs at 4.47 Å", "energy_meV_per_magnetic_atom": -1.5}, {"order": "parallel spins", "energy_meV_per_magnetic_atom": 0}]}, "ground_state": {"method": "r²SCAN", "program": "dft", "energy_above_hull_meV_per_atom": 33}, "notes_on_the_results": {"notes": ["By their coarse meshes of k-points, the list's energies can be several meV off.", "The magnetic order is undecided, since the lowest states are too close to rank with confidence. One of them has a net moment of 14.0 μB per formula unit, and the values are for another. Its opposed Gd moments are equal, as in an antiferromagnet, and it counts as ferrimagnetic only because no symmetry relates their sites. Spins are opposed in all of the Gd1–Gd2 pairs at 3.25 Å and in all of the Gd3–Gd4 pairs at 3.26 Å. The pairs that O bridges at over 140° are Gd–O–Gd at 4.44 Å (157°), all opposed; and Gd–O–Gd at 4.46 Å (154 to 157°), all parallel.", "This is the lowest state found from 32 collinear starts. The list's distances and energies, per Gd, are from rougher runs with fewer k-points, on the structure relaxed from parallel spins. With the full k-points, and relaxed only where that promised a gain, this state lies 1.6 meV per Gd below parallel spins. In the rougher runs, an opposed order at −1.6 meV per Gd has a gap in r²SCAN that is 0.34 eV wider than parallel spins'. The list leaves out further states, from −1.4 up."]}}